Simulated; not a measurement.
{"formula": "Li4Ca(BO3)2", "space_group": "Pnnm", "property": "point defect", "of": {"defect": "Be on B's site"}, "method": {"name": "HSE06 supercell at one k-point, with the atoms held where r²SCAN left them after a search in PBEsol, and corrected for its size", "program": "VASP 6.6.1, with our DFT code for the band gap and the permittivities, and pydefect 0.10.1 for the correction"}, "notes": ["Charges from +1 to −1 were calculated, in a supercell of 104 atoms whose images lie 10.6 Å apart. There, at one mean-value k-point, away from Γ, VASP relaxed eight defect structures with PBEsol, and then, with r²SCAN, the best at each charge that the defect held. A relaxation stops, often at its first step in the second functional, once it is predicted to gain under 4 meV more in the first or 8 meV in the second, and that gain is counted. One that runs out of steps may have up to 50 meV left. The size correction (after Kumagai and Oba) uses a static permittivity of 5.6 to 11.6 by axis.", "This Be has no valence electron left to give once the defect's charge is −1, so at +1 the further holes are on the host's atoms. Only the nearest neighbours are listed, so longer bonds may be left out.", "The remaining notes are on the crystal's structure and ground state.", "The gap in r²SCAN is typically 20 to 30% too narrow, by our tests."], "caution": "Some of these results are doubtful; see the notes after them.", "values": {"host_band_gap_eV": 6.68, "stable_charges": [1, 0, -1], "transition_levels": [{"charges": "+1/0", "above_valence_band_eV": 0.9, "below_conduction_band_eV": 5.78}, {"charges": "0/-1", "above_valence_band_eV": 1.28, "below_conduction_band_eV": 5.4}]}, "structure": {"cell": {"a": 8.055, "b": 9.211, "c": 3.464}, "sites": [["Li", "4g", 0.169, 0.4523, 0], ["Li", "4g", 0.4854, 0.8019, 0], ["Ca", "2a", 0, 0, 0], ["B", "4g", 0.2274, 0.7098, 0], ["O", "4g", 0.0711, 0.6499, 0], ["O", "4g", 0.2526, 0.8584, 0], ["O", "4g", 0.3647, 0.6188, 0]], "relaxed_in": "r²SCAN", "starting_structure": "a calculated one from the Materials Project"}, "ground_state": {"method": "r²SCAN", "program": "our DFT code", "energy_above_hull_meV_per_atom": 0, "magnetic_order": "none"}, "notes_on_the_results": {"notes": ["VASP then ran HSE06 on three of the defect's structures and on the perfect cell, with the atoms held. Those are the states that were stable in r²SCAN or might become so, and the hybrid hasn't tested any other charge. The valence-band top is the perfect cell's highest level, moved by r²SCAN's step from its k-point to the true top, and the gap of 6.7 eV is HSE06's by our DFT code.", "As the Fermi level rises through the gap, the defect's charge goes from +1 to 0, then −1. (+1/0) lies 0.90 eV above the valence-band top and 5.78 eV below the conduction-band bottom. (0/−1) lies 1.28 eV above the valence-band top and 5.40 eV below the conduction-band bottom.", "Counting from the valence-band top, the study from r²SCAN's energies, in the same gap, has (+1/0) at 0.54 eV; (0/−1) at 1.50 eV.", "At a charge of −1, it has 3 O at 1.53 Å, where B had 3 O at 1.38 Å. At a charge of 0, with one unpaired electron and 62% of the atoms' spin on one O, it has 3 O at 1.49 to 1.53 Å, where B had 3 O at 1.38 Å. At a charge of +1, it has 3 O at 1.41 to 1.55 Å, where B had 3 O at 1.38 Å, and lies 0.5 Å off the site, and one Li atom has moved 0.9 Å away from the defect's site, and two O have formed a bond of 1.57 Å.", "In the study in r²SCAN, the last hole at a charge of +1 is bound hardly more deeply, if at all, than one that traps itself in the perfect crystal, which gains 1.09 eV with its self-interaction avoided. So it may belong or pass to the host, and that charge may not be stable. HSE06 often makes so wide a gap too narrow, by a few tenths of an eV or, in the widest, by over 2 eV, so levels may lie further from one edge or both than is given, and one just inside the true gap may be missed."], "on_the_method": {"known_error": "Only two deep acceptors' levels were checked, which were 0.06 and 0.13 eV deeper than measured."}}, "run_times": {"this_property": ["Our DFT code, r²SCAN single point (26 atoms, 40 k-points): 9 s on 4 vCPUs (Intel Xeon).", "Our DFT code, HSE06 single point with band energies (26 atoms, 24 k-points, bands at 1 k-point): 60 s on 16 vCPUs (Intel Xeon).", "Our DFT code, r²SCAN single point with band energies (26 atoms, 108 k-points, bands at 4 k-points): 11 s on 4 vCPUs (Intel Xeon).", "Our DFT code, r²SCAN DFPT Γ-point phonons, permittivity and Born charges with their ground state (26 atoms, 40 k-points, further k-points of its own for the field's response): 39 s on 16 vCPUs (AMD EPYC).", "pydefect, finite-size charge corrections, 9 runs: 2 to 4 s each on 4 vCPUs, summing to 23 s.", "Its runs, timed or not, include those on the perfect crystal, and the semilocal search for the defect's structures."]}}